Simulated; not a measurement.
{"formula": "Sc2ZrRh3", "space_group": "Cmmm", "property": "optical response and colour of a metal", "method": {"name": "r²SCAN", "program": "dft", "known_error": "In our tests on 21 metals, its reflectance near 633 nm missed the measured one by 4 percentage points in the median, but by 19 to 28 in copper, TiN and AuAl₂, and in an earlier test by 38 in VN."}, "notes": ["The spectrum is that of independent particles, without local fields or spin–orbit coupling. The free electrons' damping isn't calculated, but taken as 0.1 eV. The transitions between bands are smeared by 0.1 eV, and their lifetimes, which would smooth peaks and dips, are left out.", "A reflectance is a flat surface's at normal incidence, and the colour is that of its mirror reflection in daylight. They and ε are means over polarisations. The film is free-standing and has that mean ε, and the sunlight is AM1.5G. The sphere is far smaller than the wavelength, and a value for a range is a mean over photon energy. The dip is the lowest clear local minimum from 390 to 750 nm, and its place is only rough.", "The lowest plasmon is taken as the first energy at which ε₁ rises through zero with an ε₂ under 2, or under 5 if that zero is sharp. The strongest peak of energy loss can lie far higher. Over 8 eV ε₁ often grazes zero, so the plasmon can be many eV wide, and another zero could have counted. Its energy hasn't been tested against measurement."], "values": {"unscreened_plasma_energy_of_free_electrons_eV": 5.07, "least_unscreened_plasma_energy_over_polarisations_eV": 4.58, "polarisation_of_plasmon_and_onset": "along a", "lowest_plasmon_eV": 11.23, "interband_onset_eV": null, "reflectance_percent": {"450 nm": 32, "550 nm": 40, "633 nm": 51, "650 nm": 52}, "permittivity_at_633_nm": {"ε1": -3.0, "ε2": 12}, "dip_in_reflectance": {"wavelength_nm": 450, "reflectance_percent": 32}, "interband_ε2": {"0.5 eV": 60, "0.75 eV": 29, "1 eV": 22, "1.25 eV": 18, "1.5 eV": 15, "2 eV": 11, "3 eV": 8.0, "5 eV": 13}, "plasmonic_quality_−ε1/ε2_at_633_nm": 0.25, "colour_CIELAB": {"L*": 70, "a*": 6, "b*": 11, "C*": 13}, "sunlight_absorbed_by_an_opaque_piece_percent": 44, "daylight_through_a_10_nm_film_percent": 42, "width_of_hyperbolic_range_eV": 0.0, "absorption_of_a_small_sphere_in_water_um2_per_um3": {"400 to 700 nm": 18, "700 to 1350 nm": 7.4}, "mean_interband_ε2_from_800_to_2500_nm": 25}, "structure": {"cell": {"a": 4.587, "b": 13.765, "c": 3.23}, "sites": [["Sc", "4i", 0, 0.3311, 0], ["Zr", "2a", 0, 0, 0], ["Rh", "2c", 0.5, 0, 0.5], ["Rh", "4j", 0, 0.1646, 0.5]], "relaxed_in": "r²SCAN", "starting_structure": "a calculated one from the Alexandria database"}, "ground_state": {"method": "r²SCAN", "program": "dft", "energy_above_hull_meV_per_atom": 21, "magnetic_order": "none"}, "notes_on_the_results": {"notes": ["The free electrons' plasma energy is 5.07 eV (5.5 along a, 5.0 along b and 4.6 along c). The plasmon is given for light polarised along a, where the crystal conducts best. That polarisation's ε₁ first rises through zero at 2.21 eV, but with an ε₂ of 9.3 that is too damped to count as a plasmon. The lowest zero that is sharp, or has little loss, is the plasmon at 11.23 eV.", "Up to 8 eV, the mean ε₂ of the transitions between bands has a local peak of 24 at 4.2 eV. For light polarised along a, the ε₂ of the transitions between bands is already over 1 at 0.3 eV, the lowest energy that is looked at, so no onset is given. A clear window, in which it stays under 1 just above the plasmon, is looked for only where the plasmon lies under 5 eV.", "Between 0.5 and 5 eV, a small sphere of it in water absorbs with its most prominent peak at 2.26 eV, where its cross-section for each volume is 22 μm² per μm³ and ε is 0.53 + 9.1i for the polarisation that absorbs most. By 5 eV that cross-section has risen further, to 38. The sphere's plasmon needs ε₁ near −3.5 and a small ε₂."]}, "run_times": {"this_property": ["r²SCAN single point with independent-particle optics (6 atoms, 560 k-points, 140-point k-mesh for the optics, 106 bands, k·p interpolation between the k-points): 74 s on 4 vCPUs (AMD EPYC)."]}}